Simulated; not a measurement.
{"formula": "PtCrTaO6", "space_group": "P4_2nm", "property": "band gap and magnetic moments under pressure", "method": {"name": "r²SCAN+U (U = 1 eV on Cr), from cells of slightly less and more volume with the shape and atoms relaxed, at 0 K", "program": "dft", "known_error": "In our tests of r²SCAN on nine mostly stiff crystals without moments, the gap's dE/d ln V was on average 1.0 eV from the measured one and its dE/dP 7 meV per GPa, though a soft crystal's error per GPa can be many times that, and those tests say nothing of a magnet's slopes."}, "notes": ["The slopes leave out spin–orbit coupling, which can change them.", "The remaining notes are on the crystal's structure and ground state.", "In our tests on oxides, the gap in r²SCAN with a U missed measured ones by 0.5 eV on average, and was about as often too wide as too narrow.", "r²SCAN+U can choose the wrong magnetic order, or give one to a crystal that really has none."], "caution": "Some of these results are doubtful; see the notes after them.", "structure": {"cell": {"a": 4.621, "c": 9.185}, "sites": [["Pt", "2a", 0, 0, 0], ["Cr", "2a", 0, 0, 0.3341], ["Ta", "2a", 0, 0, 0.6657], ["O", "4c", 0.1934, 0.1934, 0.1695], ["O", "4c", 0.1951, 0.1951, 0.5031], ["O", "4c", 0.1972, 0.1972, 0.8292]], "relaxed_in": "r²SCAN+U (U = 1 eV on Cr)", "starting_structure": "a calculated one from the Alexandria database"}, "values": {"gap_slope_with_pressure_meV_per_GPa": 1.2, "gap_slope_with_log_volume_eV": -0.28, "least_direct_gap_slope_with_log_volume_eV": -0.11, "log_moment_slope_with_log_volume": 0.24, "hydrostatic_bulk_modulus_GPa": 244}, "ground_state": {"method": "r²SCAN+U", "program": "dft", "energy_above_hull_meV_per_atom": 13, "band_gap_eV": 1.29, "band_gap_with_spin_orbit_eV": 1.28, "magnetic_order": "antiferromagnetic"}, "notes_on_the_results": {"notes": ["With 2% less and more volume (steps of 0.02 in ln V), and the shape and atoms relaxed, in the same magnetic order, the pressure changes by +5.12 and −4.65 GPa, which is a bulk modulus of 244 GPa. Each 1% of volume changes a by 0.38% and c by 0.24%.", "The r²SCAN+U gap changes by +4 meV when squeezed and by −7 meV when stretched, so dE/d ln V is −0.28 eV and dE/dP is 1.2 meV per GPa.", "The least direct gap changes by 0 meV when squeezed and by −5 meV when stretched, so its dE/d ln V is −0.11 eV and its dE/dP is 0.5 meV per GPa. The two sides differ, so that slope is rough.", "The integral of the spin density's size, which is 0.35 μB per atom, changes by −0.48% when squeezed and by +0.49% when stretched, so d ln m/d ln V is 0.24.", "A slope of under 1 eV in the volume is within the method's error, so even its sign is unsure."]}, "run_times": {"this_property": ["r²SCAN+U relaxation in a fixed cell, 7 runs (36 atoms, 108 k-points, spin-polarised): from 2.0 min (3 steps) to 3.8 min (5 steps) on 16 vCPUs (AMD EPYC), summing to 21 min.", "r²SCAN+U single point with band energies, 3 runs (36 atoms, 108 k-points, bands at 48 k-points, spin-polarised): 77 to 93 s each on 16 vCPUs (AMD EPYC), summing to 4.1 min.", "Together these used 6.8 vCPU-hours."]}}